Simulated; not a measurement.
{"formula": "KNaPb2Br6", "space_group": "R3", "property": "Bader charges", "method": {"name": "r²SCAN+rVV10, with Bader's analysis of the density", "program": "our DFT code", "known_error": "In our tests on over 100 crystals, our DFT code's and VASP's mean charges of an element differed by 0.01 e in the median, and by about 0.3 e at most, in perchlorates, where our DFT code's match a calculation with all the electrons."}, "notes": ["A Bader charge is not an oxidation state: in a salt it's usually smaller, and in an alloy it also counts how the atoms share the space.", "Our own script averages the atoms' charges, and gives any maximum of the density on a bond between two like atoms of a non-metal or metalloid to those atoms.", "The values leave out spin–orbit coupling.", "The remaining notes are on the crystal's structure and ground state.", "Without spin–orbit coupling, the gap in r²SCAN+rVV10 of a halide of Tl or Pb is typically about 10% too narrow.", "With spin–orbit coupling a gap in r²SCAN+rVV10 is usually too narrow, so it needn't be nearer the real one than the gap without."], "structure": {"cell": {"a": 7.727, "c": 20.344}, "sites": [["K", "3a", 0, 0, 0], ["Na", "3a", 0, 0, 0.4893], ["Pb", "3a", 0, 0, 0.2902], ["Pb", "3a", 0, 0, 0.7974], ["Br", "9b", -0.0048, 0.3108, 0.8886], ["Br", "9b", 0.0274, 0.6336, 0.057]], "relaxed_in": "r²SCAN+rVV10", "starting_structure": "a calculated one from the Alexandria database"}, "values": {"mean_charges_e": {"K": 0.84, "Na": 0.88, "Pb": 1.21, "Br": -0.69}, "mean_basin_volumes_Å3": {"K": 21.6, "Na": 10.0, "Pb": 25.7, "Br": 43.0}}, "ground_state": {"method": "r²SCAN+rVV10", "program": "our DFT code", "energy_above_hull_meV_per_atom": 51, "magnetic_order": "none"}, "notes_on_the_results": {"notes": ["The basins leave out 3% of the cell, where the density is under 0.001 electrons per bohr³."]}, "run_times": {"this_property": ["Our DFT code, r²SCAN+rVV10 single point with Bader charges (10 atoms, 5×5×5 k-mesh): 56 s on 4 vCPUs (Intel Xeon)."]}}